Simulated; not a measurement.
{"formula": "Ni3Si2O5(OH)4", "space_group": "P31m", "property": "refractive index and optical absorption", "method": {"name": "r²SCAN+U+rVV10 by independent particles, moved to HSE06's gap, without excitons, local fields, phonons or spin–orbit coupling", "program": "dft", "known_error": "We have no test on magnets, and in our tests on 54 other crystals with direct gaps over 1.2 eV, it missed the refractive index measured below the gap by 3% on average."}, "notes": ["In a magnet one shift for all transitions is crude, and those within an ion's own shell, which colour many such crystals, are missing. Local fields would lower the index and the absorption most for light polarised perpendicular to its layers. In our tests on four layered semiconductors, that index less the one within the layers was 0.2 to 0.6 too high, so a large birefringence may be half the real one, and a small one many times too small or of the wrong sign.", "The onsets share the error of HSE06's gap. In our tests on 44 magnetic insulators of 3d metals, HSE06 missed the measured gap, mostly an edge of absorption, by 0.7 eV on average, and was usually too wide.", "The remaining notes are on the crystal's structure and ground state.", "In our tests on oxides of divalent Mn or Ni, the gap in r²SCAN with a U was mostly too narrow, by up to 1.8 eV.", "r²SCAN+U+rVV10 can choose the wrong magnetic order, or give one to a crystal that really has none."], "caution": "The crystal's structure or ground state is in some doubt; see the notes after the results.", "structure": {"cell": {"a": 5.285, "c": 7.191}, "sites": [["Ni", "3c", 0.3324, 0, 0], ["H", "1a", 0, 0, 0.2855], ["H", "3c", 0.6553, 0, 0.7303], ["Si", "2b", "1/3", "2/3", 0.3819], ["O", "1a", 0, 0, 0.1518], ["O", "2b", "1/3", "2/3", 0.1602], ["O", "3c", 0.5135, 0, 0.4662], ["O", "3c", 0.6657, 0, 0.864]], "relaxed_in": "r²SCAN+U+rVV10 (U = 2.4 eV on Ni)", "starting_structure": "a calculated one from the Materials Project"}, "values": {"refractive_index_at_long_wavelengths": 1.67, "electronic_permittivity": 2.78, "refractive_index_at_589_nm": 1.68, "refractive_index_at_589_nm_by_polarisation": {"across c": 1.68, "along c": 1.69}, "birefringence_at_long_wavelengths": 0.014, "birefringence_at_589_nm": 0.013, "abbe_number": 58, "onset_of_direct_absorption_at_1_per_μm_eV": 5.77, "onset_above_band_gap_eV": 1.24, "onset_of_direct_absorption_at_10_per_μm_eV": 6.26, "direct_absorption_at_589_nm_per_μm": 0, "efficiency_of_an_ideal_solar_cell_0.5_μm_thick_by_direct_absorption_percent": 0.0}, "ground_state": {"method": "r²SCAN+U+rVV10", "program": "dft", "energy_above_hull_meV_per_atom": 0, "magnetic_order": "ferromagnetic", "kind_of_order_is_decided_in_this_method": false}, "notes_on_the_results": {"notes": ["Every transition is moved up by 1.23 eV, which makes the least direct gap 4.53 eV, as in HSE06. That is also its band gap.", "The transition across r²SCAN+U+rVV10's least direct gap, at Γ, is weak: its Kane energy 2|p|²/m is 0.01 eV, as a mean over polarisations (0.02 across c and 0.00 along c). That is summed over the 2 transitions within about 0.03 eV of the lowest. The first transition at that point whose mean Kane energy is 1 eV or more lies 1.85 eV higher.", "Direct absorption that is under 1 per μm, but can still matter in a thick piece, begins at the least direct gap of 4.53 eV.", "Some polarisation reaches 1 per μm at 5.32 eV, and at 6.14 eV all of them do, a spread of 0.82 eV. By axis, it is first reached at 5.32 eV across c and 6.14 eV along c.", "Up to 12 eV, the mean ε₂, smoothed by 0.1 eV, has peaks of 1.2 at 6.8 eV, 2.4 at 8.5 eV and 2.2 at 9.0 eV.", "The remaining notes are on the crystal's structure and ground state.", "The magnetic order is undecided, since the lowest states are too close to rank with confidence."]}, "run_times": {"this_property": ["HSE06 single point with band energies (18 atoms, 48 k-points, bands at 3 k-points, spin-polarised): 93 s on 16 vCPUs (Intel Xeon).", "r²SCAN+U+rVV10 single point with independent-particle optics (18 atoms, 294 k-points, 122 bands, k·p interpolation between the k-points, spin-polarised): 75 s on 16 vCPUs (Intel Xeon).", "r²SCAN+U+rVV10 single point with independent-particle optics (18 atoms, 294 k-points, 1 k-point for the optics, 41 empty bands, spin-polarised): 58 s on 16 vCPUs (Intel Xeon).", "Together these used 60 vCPU-minutes."]}}